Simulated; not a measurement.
{"formula": "ZrMn2", "space_group": "R-3m", "property": "magnetic ground state among collinear orders", "method": {"name": "r²SCAN", "program": "dft", "known_error": "On metals of V to Ni other than oxides and halides in our tests, it told rightly whether a magnet has a net moment or is an antiferromagnet in 82 of 96, made strong magnets' net moments 14% too large on average, and gave moments to 13 of 22 that have no magnetic order. Its competing phases and elements may have used any of our builds. Put on one zero, their energies agreed within 0.13 meV per atom in nine of ten, but about one magnetic run in fifty ended in another state."}, "notes": ["The moments are spins alone, and a site's is that within a sphere whose radius is about 0.4 of its atom's shortest bond.", "A label such as Mn1 counts that element's sites, in the structure's order.", "The polarisation is averaged over about 0.1 eV.", "Moments that are too large can reverse the polarisation's sign, as they do in iron.", "In our tests r²SCAN made most magnetic metals' net moments too large, a few by over half. A weak moment can be several times too large, and even a large one may not be real.", "r²SCAN's large moments on Mn made several metals' volumes over 5% too large in our tests."], "caution": "Some of these results are doubtful; see the notes after them.", "values": {"magnetic_order": "ferrimagnetic", "kind_of_order_is_decided_in_this_method": true, "net_moment_μB_per_formula_unit": 2.16, "magnetisation_T": 0.51, "site_moments_μB": {"Zr": -0.63, "Mn1": -3.2, "Mn2": 3.2}, "spin_polarisation_at_fermi_level_percent": 25, "list_of_orders": [{"order": "the ground state's order (spins opposed in half of the Mn–Mn pairs at 2.60 Å and half at 4.51 Å)", "energy_meV_per_magnetic_atom": -48}, {"order": "spins opposed in 2/3 of the Mn–Mn pairs at 2.60 Å and 2/3 at 4.51 Å", "energy_meV_per_magnetic_atom": -44}, {"order": "spins opposed in 2/3 of the Mn–Mn pairs at 2.60 Å and 1/3 at 4.51 Å", "energy_meV_per_magnetic_atom": -31}, {"order": "parallel spins on Mn with Zr opposed", "energy_meV_per_magnetic_atom": 0}]}, "structure": {"cell": {"a": 5.293, "c": 12.285}, "sites": [["Zr", "6c", 0, 0, 0.3745], ["Mn", "3a", 0, 0, 0], ["Mn", "9d", 0.5, 0, 0.5]], "relaxed_in": "r²SCAN", "starting_structure": "a calculated one from the Open Quantum Materials Database"}, "ground_state": {"method": "r²SCAN", "program": "dft", "energy_above_hull_meV_per_atom": 34}, "notes_on_the_results": {"notes": ["By their coarse meshes of k-points, the list's energies can be several meV off.", "The crystal's relaxation began in space group Fd-3m with 6 atoms in the primitive cell, and didn't keep that symmetry.", "The crystal lies 34 meV per atom above another structure of this formula, one from the Materials Project in space group P6_3/mmc.", "Spins are opposed in all of the Mn1–Mn2 pairs at 2.55 Å and in none of the Mn2–Mn2 pairs at 2.65 Å.", "This is the lowest state found from 28 collinear starts. The list's distances and energies, per Mn, are from rougher runs with fewer k-points, on one structure from earlier in the search, far from the final one. With the two compared states relaxed and with the full k-points, this state lies 61 meV per Mn below the state whose large Mn spins are parallel. The list leaves out further states, from +4.3 up."]}}